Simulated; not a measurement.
{"formula": "DyNiP", "space_group": "P6_3/mmc", "property": "Raman spectrum", "method": {"name": "harmonic modes at Γ, from force constants by perturbation theory in r²SCAN", "program": "Our DFT code, with our own scripts for the modes and their symmetries", "known_error": "In our tests on 8 metals, half of 23 measured Raman lines were met within 2.1%, but three were 13 to 15% off."}, "notes": ["Only a few kinds of bond are examined in naming a mode's motion, so it may also stretch others.", "The lines' areas aren't calculated.", "The k-points can move a metal's low modes far: in our tests a denser mesh raised one by half in one metal, and made a large imaginary one real in another.", "Our tests of these vibrations against measurement had no crystal with a partly filled 4f shell in the core.", "The remaining notes are on the crystal's structure and ground state.", "Dy is calculated as trivalent, with its 4f electrons held in the core, so their moment and levels are left out. Its PAW file is pslibrary's, regenerated with an added f projector that was set by agreement with VASP."], "caution": "Some of these results are doubtful; see the notes after them.", "structure": {"cell": {"a": 3.872, "c": 15.427}, "sites": [["Dy", "2a", 0, 0, 0], ["Dy", "2b", 0, 0, 0.25], ["Ni", "4f", "1/3", "2/3", 0.1284], ["P", "4f", "1/3", "2/3", 0.623]], "relaxed_in": "r²SCAN", "starting_structure": "a calculated one from the Materials Project"}, "values": {"lines_allowed_by_symmetry": 7, "strongest_line_cm-1": null, "strongest_line_percent_of_area": null, "strongest_line_efficiency_1e-9_per_cm_per_sr": null, "total_efficiency_1e-9_per_cm_per_sr": null, "lines": [{"frequency_cm-1": 59, "symmetry": "E2g", "kinetic_energy_and_motion": "Dy 74%, Ni 18%"}, {"frequency_cm-1": 128, "symmetry": "E1g", "kinetic_energy_and_motion": "Ni 73%, P 27%"}, {"frequency_cm-1": 132, "symmetry": "A1g", "kinetic_energy_and_motion": "Ni 98%"}, {"frequency_cm-1": 136, "symmetry": "E2g", "kinetic_energy_and_motion": "Ni 55%, Dy 26%, P 19%"}, {"frequency_cm-1": 250, "symmetry": "A1g", "kinetic_energy_and_motion": "P 98%"}, {"frequency_cm-1": 348, "symmetry": "E1g", "kinetic_energy_and_motion": "P 73%, Ni 27%; stretches Ni–P"}, {"frequency_cm-1": 351, "symmetry": "E2g", "kinetic_energy_and_motion": "P 73%, Ni 27%; stretches Ni–P"}], "optical_modes_by_where_symmetry_allows_them": {"Raman": "2A1g + 2E1g + 3E2g", "infrared": "3A2u + 3E1u", "neither Raman nor infrared": "3B1g + 3B2u + 3E2u"}}, "ground_state": {"method": "r²SCAN", "program": "our DFT code", "energy_above_hull_meV_per_atom": 0, "magnetic_order_without_4f_moments": "none"}, "notes_on_the_results": {"notes": ["In r²SCAN the crystal has no gap, so any laser would be in resonance.", "A separate calculation of its harmonic spectrum, by frozen waves, found no imaginary mode at its own wavevectors."]}, "run_times": {"this_property": ["Our DFT code, r²SCAN DFPT Γ-point phonons with their ground state (12 atoms, 676 k-points): 19 min on 16 vCPUs (Intel Xeon)."]}}